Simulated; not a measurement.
{"formula": "Y2AgGa", "space_group": "Fm-3m", "property": "optical response and colour of a metal", "method": {"name": "r²SCAN", "program": "dft", "known_error": "In our tests on 21 metals, its reflectance near 633 nm missed the measured one by 4 percentage points in the median, but by 19 to 28 in copper, TiN and AuAl₂, and in an earlier test by 38 in VN."}, "notes": ["The spectrum is that of independent particles, without local fields or spin–orbit coupling. The free electrons' damping isn't calculated, but taken as 0.1 eV. The transitions between bands are smeared by 0.1 eV, and their lifetimes, which would smooth peaks and dips, are left out.", "A reflectance is a flat surface's at normal incidence, and the colour is that of its mirror reflection in daylight. They and ε are means over polarisations. The film is free-standing and has that mean ε, and the sunlight is AM1.5G. The sphere is far smaller than the wavelength, and a value for a range is a mean over photon energy.", "r²SCAN puts the filled d bands of Ag too high, so any transitions from them begin too low, in a true metal by some tenths of an eV.", "The lowest plasmon is taken as the first energy at which ε₁ rises through zero with an ε₂ under 2, or under 5 if that zero is sharp. The strongest peak of energy loss can lie far higher."], "values": {"unscreened_plasma_energy_of_free_electrons_eV": 3.09, "lowest_plasmon_eV": 5.13, "interband_onset_eV": null, "reflectance_percent": {"450 nm": 48, "550 nm": 45, "633 nm": 53, "650 nm": 54}, "permittivity_at_633_nm": {"ε1": -1.8, "ε2": 17}, "interband_ε2": {"0.5 eV": 24, "0.75 eV": 47, "1 eV": 22, "1.25 eV": 20, "1.5 eV": 24, "2 eV": 15, "3 eV": 12, "5 eV": 4.6}, "plasmonic_quality_−ε1/ε2_at_633_nm": 0.1, "colour_CIELAB": {"L*": 74, "a*": 4, "b*": -1, "C*": 4}, "sunlight_absorbed_by_an_opaque_piece_percent": 47, "daylight_through_a_10_nm_film_percent": 30, "absorption_of_a_small_sphere_in_water_um2_per_um3": {"400 to 700 nm": 17, "700 to 1350 nm": 5.9}, "mean_interband_ε2_from_800_to_2500_nm": 29}, "structure": {"cell": {"a": 7.212}, "sites": [["Y", "8c", 0.25, 0.25, 0.25], ["Ag", "4a", 0, 0, 0], ["Ga", "4b", 0.5, 0.5, 0.5]], "relaxed_in": "r²SCAN", "starting_structure": "a calculated one from the Alexandria database"}, "ground_state": {"method": "r²SCAN", "program": "dft", "energy_above_hull_meV_per_atom": 22, "magnetic_order": "none"}, "notes_on_the_results": {"notes": ["The mean ε₁ first rises through zero at 0.46 eV, but with an ε₂ of 29 that is too damped to count as a plasmon. The lowest zero that is sharp, or has little loss, is the plasmon at 5.13 eV.", "Up to 8 eV, the mean ε₂ of the transitions between bands has local peaks of 50 at 0.7 eV, 25 at 1.4 eV and 7.7 at 5.6 eV. It is already over 1 at 0.3 eV, the lowest energy that is looked at, so no onset is given. A clear window, in which it stays under 1 just above the plasmon, is looked for only where the plasmon lies under 5 eV.", "The absorption of a small sphere of it in water has no strong, clear peak between 0.5 and 5 eV, but rises to 97 μm² per μm³ by 5 eV. The sphere's plasmon needs ε₁ near −3.5 and a small ε₂."]}, "run_times": {"this_property": ["r²SCAN single point with independent-particle optics (4 atoms, 9×9×9 k-mesh, 65 bands, k·p interpolation between the k-points): 24 s on 4 vCPUs (AMD EPYC)."]}}